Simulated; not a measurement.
{"formula": "ZrSi2", "space_group": "Cmcm", "property": "dilute substitutional solute", "of": {"solute": "Pt"}, "method": {"name": "r²SCAN supercell, relaxed in a fixed cell and corrected for its strain", "program": "dft", "known_error": "In pure non-magnetic metals, plain r²SCAN missed 22 measured heats of solution by 0.13 eV on average and up to 0.5, 32 changes of volume by 0.6 Å³ and up to 3.8, with transition metals' the worst, and 18 bindings with a vacancy by 0.07 eV and up to 0.2, and all three heats at saturation were 0.3 to 0.7 eV too high; no compound was checked."}, "notes": ["One atom of Pt took the place of one of Si or Zr in a supercell of 54 atoms that repeats every 9.3 Å, and the atoms were relaxed in the fixed cell. Each of three unlike sites was calculated.", "No site between the atoms was calculated. Each relaxation kept its starting symmetry, so a lower form with less would have been missed. Zero-point motion and the entropy of vibrations are left out.", "An element's sites are numbered in the order in which the structure lists them."], "values": {"replaces": "Si", "site": ["Si", "4c", 0, 0.7497, 0.25], "heat_of_solution_from_its_element_eV": -0.88, "chemical_potential_of_the_replaced_atom_for_that_heat_from_its_element_eV": -0.01, "heat_of_solution_at_saturation_eV": 0.87, "change_of_volume_Å3_per_solute_atom": 1.7}, "structure": {"cell": {"a": 3.687, "b": 14.87, "c": 3.666}, "sites": [["Zr", "4c", 0, 0.1059, 0.25], ["Si", "4c", 0, 0.4483, 0.25], ["Si", "4c", 0, 0.7497, 0.25]], "relaxed_in": "r²SCAN", "starting_structure": "a measured one from the Crystallography Open Database"}, "ground_state": {"method": "r²SCAN", "program": "dft", "energy_above_hull_meV_per_atom": 0, "magnetic_order": "none"}, "notes_on_the_results": {"notes": ["Its heat of solution on Si2 is −0.88 eV, counted from fcc Pt (space group Fm-3m), so dissolving it gives off heat. That is for the growth of the host that favours the solute most, with a chemical potential, counted from the element at 0 K, of −0.01 eV for Si, in equilibrium with solid ZrSi from the Materials Project. It would be −0.43 eV on Si1 and 0.59 eV on Zr, in the growth that favours each. At saturation the heat on Si2 is 0.87 eV, with chemical potentials, counted from the elements at 0 K, of −1.73 eV for Pt and 0.00 eV for Si, in equilibrium with solid ZrPtSi from the Materials Project. The higher that is, the less dissolves.", "Relaxing moves the nearest atoms: 4 Si by 0.06 Å inwards on average; 4 Zr by 0.06 Å outwards on average. By the cell's stress and the host's bulk modulus, each atom of Pt would swell the crystal by 1.7 Å³, or 10% of a mean atom's volume. The Pt has next to no moment."]}, "run_times": {"this_property": ["Choice of a supercell: 2 s on 16 vCPUs (Intel Xeon).", "r²SCAN single point, 3 runs (6 atoms, 1,728 k-points): 17 to 21 s each on 4 vCPUs (AMD EPYC), summing to 55 s.", "r²SCAN single point, 6 runs (54 atoms): from 28 s (16 k-points, spin-polarised) to 2.0 min (192 k-points) on 16 vCPUs (AMD EPYC), summing to 6.6 min.", "r²SCAN relaxation in a fixed cell, 6 runs (54 atoms, 16 k-points): from 20 s (4 steps) to 34 s (8 steps) on 16 vCPUs (AMD EPYC), summing to 2.5 min.", "Together these used 2.5 vCPU-hours.", "Its runs, timed or not, include those on the perfect crystal, but not any shared ones behind its elements' energies and its competing phases."]}}